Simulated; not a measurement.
{"formula": "ZrO2", "space_group": "P2_1/c", "property": "shifts of the vibrations at Γ with pressure", "method": {"name": "harmonic modes at Γ, from force constants by perturbation theory in r²SCAN, in cells with 2% less and more volume, with the shape and atoms relaxed", "program": "The DFT code, with our own scripts for the modes and their slopes", "known_error": "In our tests on 14 insulators without moments, half of 62 measured slopes, all under 10 cm⁻¹ per GPa, were met within 0.4, and nine in ten within 1.1."}, "notes": ["A Grüneisen parameter is −d ln ν/d ln V, and a slope is that times the frequency over the bulk modulus, both at zero pressure and 0 K.", "In our tests, two codes' Grüneisen parameters differed by up to 0.15 for lines above 170 cm⁻¹, and mostly by up to 0.4 for those from 90 to 150, and none under 90 was compared. For a line near 90 cm⁻¹ that pressure softens fast, they were −5.9 and −4.4.", "Polar modes are taken at their transverse frequencies.", "The cell's angles change too, so the axes' changes needn't add up to the volume's.", "The remaining notes are on the crystal's structure and ground state.", "The gap in r²SCAN is typically 20 to 30% too narrow, by our tests."], "caution": "The crystal's structure or ground state is in some doubt; see the notes after the results.", "structure": {"cell": {"a": 5.154, "b": 5.226, "c": 5.331, "beta": 99.41}, "sites": [["Zr", "4e", 0.2239, 0.0421, 0.2903], ["O", "4e", 0.0503, 0.7573, 0.0222], ["O", "4e", 0.4311, 0.1671, 0.6554]], "relaxed_in": "r²SCAN", "starting_structure": "a calculated one from the Open Quantum Materials Database"}, "values": {"highest_mode_slope_cm-1_per_GPa": null, "highest_mode_gruneisen_parameter": null, "least_gruneisen_parameter_of_modes_from_50_cm-1": null, "modes": [{"frequency_cm-1": 102, "symmetry": "Ag", "allowed_in": "Raman", "gruneisen_parameter": null, "slope_cm-1_per_GPa": null, "kinetic_energy_and_motion": "O 96%"}, {"frequency_cm-1": 171, "symmetry": "Bg", "allowed_in": "Raman", "gruneisen_parameter": 2.15, "slope_cm-1_per_GPa": 2.1, "kinetic_energy_and_motion": "Zr 99%"}, {"frequency_cm-1": 174, "symmetry": "Ag", "allowed_in": "Raman", "gruneisen_parameter": 2.2, "slope_cm-1_per_GPa": 2.2, "kinetic_energy_and_motion": "Zr 98%"}, {"frequency_cm-1": 175, "symmetry": "Au", "allowed_in": "infrared", "gruneisen_parameter": 2.03, "slope_cm-1_per_GPa": 2.0, "kinetic_energy_and_motion": "Zr 98%"}, {"frequency_cm-1": 186, "symmetry": "Ag", "allowed_in": "Raman", "gruneisen_parameter": 2.14, "slope_cm-1_per_GPa": 2.3, "kinetic_energy_and_motion": "Zr 91%"}, {"frequency_cm-1": 218, "symmetry": "Bu", "allowed_in": "infrared", "gruneisen_parameter": null, "slope_cm-1_per_GPa": null, "kinetic_energy_and_motion": "O 93%"}, {"frequency_cm-1": 221, "symmetry": "Bg", "allowed_in": "Raman", "gruneisen_parameter": 0.93, "slope_cm-1_per_GPa": 1.2, "kinetic_energy_and_motion": "Zr 96%"}, {"frequency_cm-1": 242, "symmetry": "Au", "allowed_in": "infrared", "gruneisen_parameter": 0.66, "slope_cm-1_per_GPa": 0.9, "kinetic_energy_and_motion": "Zr 86%"}, {"frequency_cm-1": 252, "symmetry": "Au", "allowed_in": "infrared", "gruneisen_parameter": null, "slope_cm-1_per_GPa": null, "kinetic_energy_and_motion": "O 83%, Zr 17%"}, {"frequency_cm-1": 296, "symmetry": "Bu", "allowed_in": "infrared", "gruneisen_parameter": 3.31, "slope_cm-1_per_GPa": 5.6, "kinetic_energy_and_motion": "O 70%, Zr 30%"}, {"frequency_cm-1": 302, "symmetry": "Ag", "allowed_in": "Raman", "gruneisen_parameter": 3.14, "slope_cm-1_per_GPa": 5.4, "kinetic_energy_and_motion": "O 83%, Zr 17%; stretches Zr–O"}, {"frequency_cm-1": 310, "symmetry": "Bu", "allowed_in": "infrared", "gruneisen_parameter": 0.7, "slope_cm-1_per_GPa": 1.2, "kinetic_energy_and_motion": "O 82%, Zr 18%; stretches Zr–O"}, {"frequency_cm-1": 321, "symmetry": "Bg", "allowed_in": "Raman", "gruneisen_parameter": null, "slope_cm-1_per_GPa": null, "kinetic_energy_and_motion": "O 91%"}, {"frequency_cm-1": 328, "symmetry": "Bg", "allowed_in": "Raman", "gruneisen_parameter": 0.64, "slope_cm-1_per_GPa": 1.2, "kinetic_energy_and_motion": "Zr 90%"}, {"frequency_cm-1": 338, "symmetry": "Au", "allowed_in": "infrared", "gruneisen_parameter": 2.92, "slope_cm-1_per_GPa": 5.6, "kinetic_energy_and_motion": "O 86%; stretches Zr–O"}, {"frequency_cm-1": 340, "symmetry": "Ag", "allowed_in": "Raman", "gruneisen_parameter": 2.33, "slope_cm-1_per_GPa": 4.5, "kinetic_energy_and_motion": "O 65%, Zr 35%"}, {"frequency_cm-1": 344, "symmetry": "Bu", "allowed_in": "infrared", "gruneisen_parameter": 1.74, "slope_cm-1_per_GPa": 3.4, "kinetic_energy_and_motion": "O 58%, Zr 42%; stretches Zr–O"}, {"frequency_cm-1": 377, "symmetry": "Ag", "allowed_in": "Raman", "gruneisen_parameter": 0.43, "slope_cm-1_per_GPa": 0.9, "kinetic_energy_and_motion": "Zr 52%, O 48%"}, {"frequency_cm-1": 379, "symmetry": "Bg", "allowed_in": "Raman", "gruneisen_parameter": 1.38, "slope_cm-1_per_GPa": 3.0, "kinetic_energy_and_motion": "O 97%"}, {"frequency_cm-1": 393, "symmetry": "Au", "allowed_in": "infrared", "gruneisen_parameter": 0.95, "slope_cm-1_per_GPa": 2.1, "kinetic_energy_and_motion": "O 92%; stretches Zr–O"}, {"frequency_cm-1": 406, "symmetry": "Bu", "allowed_in": "infrared", "gruneisen_parameter": 1.58, "slope_cm-1_per_GPa": 3.7, "kinetic_energy_and_motion": "Zr 51%, O 49%"}, {"frequency_cm-1": 467, "symmetry": "Ag", "allowed_in": "Raman", "gruneisen_parameter": null, "slope_cm-1_per_GPa": null, "kinetic_energy_and_motion": "O 99%"}, {"frequency_cm-1": 476, "symmetry": "Au", "allowed_in": "infrared", "gruneisen_parameter": null, "slope_cm-1_per_GPa": null, "kinetic_energy_and_motion": "O 98%; stretches Zr–O"}, {"frequency_cm-1": 480, "symmetry": "Bu", "allowed_in": "infrared", "gruneisen_parameter": 1.69, "slope_cm-1_per_GPa": 4.6, "kinetic_energy_and_motion": "O 96%; stretches Zr–O"}, {"frequency_cm-1": 491, "symmetry": "Bg", "allowed_in": "Raman", "gruneisen_parameter": null, "slope_cm-1_per_GPa": null, "kinetic_energy_and_motion": "O 99%"}, {"frequency_cm-1": 534, "symmetry": "Bg", "allowed_in": "Raman", "gruneisen_parameter": 1.18, "slope_cm-1_per_GPa": 3.6, "kinetic_energy_and_motion": "O 99%; stretches Zr–O"}, {"frequency_cm-1": 545, "symmetry": "Ag", "allowed_in": "Raman", "gruneisen_parameter": 1.05, "slope_cm-1_per_GPa": 3.2, "kinetic_energy_and_motion": "O 100%; stretches Zr–O"}, {"frequency_cm-1": 565, "symmetry": "Au", "allowed_in": "infrared", "gruneisen_parameter": 1.39, "slope_cm-1_per_GPa": 4.5, "kinetic_energy_and_motion": "O 98%; stretches Zr–O"}, {"frequency_cm-1": 602, "symmetry": "Bg", "allowed_in": "Raman", "gruneisen_parameter": 1.4, "slope_cm-1_per_GPa": 4.8, "kinetic_energy_and_motion": "O 100%; stretches Zr–O"}, {"frequency_cm-1": 626, "symmetry": "Ag", "allowed_in": "Raman", "gruneisen_parameter": 0.97, "slope_cm-1_per_GPa": 3.5, "kinetic_energy_and_motion": "O 98%; stretches Zr–O"}, {"frequency_cm-1": 637, "symmetry": "Au", "allowed_in": "infrared", "gruneisen_parameter": 1.13, "slope_cm-1_per_GPa": 4.1, "kinetic_energy_and_motion": "O 100%; stretches Zr–O"}, {"frequency_cm-1": 713, "symmetry": "Bu", "allowed_in": "infrared", "gruneisen_parameter": 1.08, "slope_cm-1_per_GPa": 4.4, "kinetic_energy_and_motion": "O 99%; stretches Zr–O"}, {"frequency_cm-1": 748, "symmetry": "Bg", "allowed_in": "Raman", "gruneisen_parameter": null, "slope_cm-1_per_GPa": null, "kinetic_energy_and_motion": "O 99%; stretches Zr–O"}], "bulk_modulus_GPa": 176, "percent_change_of_axes_for_1_percent_of_volume": {"a": 0.42, "b": 0.04, "c": 0.58}}, "measured": ["Measured: bulk modulus 159 GPa (powder, 298 K, synchrotron X-ray diffraction under hydrostatic pressure).", "Measured: bulk modulus 210 GPa (ZrO2 type, 7-coordinated)."], "ground_state": {"method": "r²SCAN", "program": "dft", "energy_above_hull_meV_per_atom": 0, "magnetic_order": "none"}, "notes_on_the_results": {"notes": ["The lines at 102, 218, 252, 321, 467, 476, 491 and 748 cm⁻¹ move too unevenly on the two sides to have a single slope. Squeezing and stretching give Grüneisen parameters of 13.53 and −2.95 at 102 cm⁻¹; 3.15 and 1.79 at 218 cm⁻¹; 2.19 and 0.86 at 252 cm⁻¹; 2.27 and 1.02 at 321 cm⁻¹; −0.09 and 0.55 at 467 cm⁻¹; −0.57 and 0.27 at 476 cm⁻¹; 0.05 and 0.60 at 491 cm⁻¹; 0.43 and 0.93 at 748 cm⁻¹. Any other figure for such a line is the mean of the two sides', and counts as no value.", "A separate calculation of its harmonic spectrum, by frozen waves, found no imaginary mode at its own wavevectors.", "The remaining notes are on the crystal's structure and ground state.", "The crystal's relaxation moved far from the starting structure."]}, "run_times": {"this_property": ["r²SCAN relaxation in a fixed cell, 9 runs (12 atoms, 280 k-points): from 7 s (1 step) to 16 s (5 steps) on 16 vCPUs (AMD EPYC), summing to 2.0 min.", "r²SCAN DFPT Γ-point phonons with their ground state, 3 runs (12 atoms, 72 k-points): 22 to 24 s each on 16 vCPUs, summing to 70 s.", "Together these used 50 vCPU-minutes."]}}